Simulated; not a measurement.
{"formula": "KBe2(BO3)F2", "space_group": "R32", "property": "Bader charges", "method": {"name": "r²SCAN, with Bader's analysis of the density", "program": "our DFT code", "known_error": "In our tests on over 100 crystals, our DFT code's and VASP's mean charges of an element differed by 0.01 e in the median, and by about 0.3 e at most, in perchlorates, where our DFT code's match a calculation with all the electrons."}, "notes": ["A Bader charge is not an oxidation state: in a salt it's usually smaller, and in an alloy it also counts how the atoms share the space.", "Our own script averages the atoms' charges, and gives any maximum of the density on a bond between two like atoms of a non-metal or metalloid to those atoms.", "The remaining notes are on the crystal's structure and ground state.", "The gap in r²SCAN is typically 20 to 30% too narrow, by our tests."], "values": {"mean_charges_e": {"K": 0.91, "Be": 1.77, "B": 2.43, "O": -1.69, "F": -0.9}, "mean_basin_volumes_Å3": {"K": 20.1, "Be": 1.3, "B": 1.7, "O": 15.2, "F": 17.2}}, "structure": {"cell": {"a": 4.425, "c": 18.535}, "sites": [["K", "3a", 0, 0, 0], ["Be", "6c", 0, 0, 0.1976], ["B", "3b", 0, 0, 0.5], ["O", "9e", 0.6906, 0, 0.5], ["F", "6c", 0, 0, 0.2797]], "relaxed_in": "r²SCAN", "starting_structure": "a measured one from the Crystallography Open Database"}, "ground_state": {"method": "r²SCAN", "program": "our DFT code", "energy_above_hull_meV_per_atom": 0, "magnetic_order": "none"}, "run_times": {"this_property": ["Our DFT code, r²SCAN single point with Bader charges (9 atoms, 392 k-points): 8 s on 4 vCPUs (AMD EPYC)."]}}